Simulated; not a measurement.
{"formula": "Zr6In2C", "space_group": "P4/mmm", "property": "magnetic moments under pressure", "method": {"name": "r²SCAN, from cells of slightly less and more volume with the shape and atoms relaxed, at 0 K", "program": "dft", "known_error": "In our tests of r²SCAN on three strongly magnetic metals, the net moment's fall with pressure was within 12% of the measured one in two of them, but three times too small in YFe₂, and in 29 crystals whose d ln m/d ln V was 1 or more, another meta-GGA found no magnetic order in half, and typically differed by a factor of two in the rest."}, "caution": "The crystal's structure or ground state is in some doubt; see the notes after the results.", "structure": {"cell": {"a": 4.562, "c": 8.9}, "sites": [["Zr", "2e", 0, 0.5, 0.5], ["Zr", "2f", 0, 0.5, 0], ["Zr", "2g", 0, 0, 0.2592], ["In", "2h", 0.5, 0.5, 0.2502], ["C", "1a", 0, 0, 0]], "relaxed_in": "r²SCAN", "starting_structure": "a calculated one, made by putting other elements into a structure from the Materials Project or the Crystallography Open Database and relaxing it with the learned potential PET-OMat"}, "values": {"log_moment_slope_with_log_volume": 7.34, "hydrostatic_bulk_modulus_GPa": 111}, "ground_state": {"method": "r²SCAN", "program": "dft", "energy_above_hull_meV_per_atom": 39, "magnetic_order": "antiferromagnetic"}, "notes_on_the_results": {"notes": ["With 2% less and more volume (steps of 0.02 in ln V), and the shape and atoms relaxed, in the same magnetic order, the pressure changes by +2.31 and −2.14 GPa, which is a bulk modulus of 111 GPa. Each 1% of volume changes a by 0.30% and c by 0.41%.", "The integral of the spin density's size, which is 0.15 μB per atom, changes by −15.75% when squeezed and by +13.61% when stretched, so d ln m/d ln V is 7.34.", "The remaining notes are on the crystal's structure and ground state.", "DFT often gives a metal weak moments that the real one lacks, so this one's may not be real."]}, "run_times": {"this_property": ["r²SCAN relaxation in a fixed cell, 5 runs (9 atoms, 486 k-points, spin-polarised): from 26 s (1 step) to 51 s (3 steps) on 16 vCPUs, summing to 3.1 min."]}}